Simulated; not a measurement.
{"formula": "AcBrClF", "space_group": "R3m", "property": "effective masses", "method": {"name": "r²SCAN+rVV10 without spin–orbit coupling or phonons, as the bare bands' conductivity masses, averaged over each edge's carriers at 300 K", "program": "The DFT code and BoltzTraP2 26.3.1", "known_error": "In our tests against HSE06 with spin–orbit coupling, r²SCAN's mean masses were 8% off for the electrons of 12 semiconductors and 13% off for the holes of nine, which were mostly too light."}, "notes": ["A carrier's mass is the harmonic mean over directions.", "The distance to the next band is the least at one k-point, among the states within 0.1 eV of the edge.", "Spin–orbit coupling on its heavy atoms can change the masses markedly.", "Coordinates of k are in the reciprocal axes of the conventional cell.", "The remaining notes are on the crystal's structure and ground state.", "The gap of a halide in r²SCAN+rVV10 is typically 25 to 35% too narrow, by our tests."], "structure": {"cell": {"a": 4.347, "c": 19.755}, "sites": [["Ac", "3a", 0, 0, 0], ["Br", "3a", 0, 0, 0.231], ["Cl", "3a", 0, 0, 0.4215], ["F", "3a", 0, 0, 0.6664]], "relaxed_in": "r²SCAN+rVV10", "starting_structure": "a calculated one from the Alexandria database"}, "values": {"electron_mass_mₑ": 0.83, "electron_masses_by_direction_mₑ": {"in the ab plane": 0.72, "along c": 1.2}, "electron_density_of_states_mass_mₑ": 0.83, "effective_density_of_conduction_states_at_300_K_per_cm3": 1.9e+19, "conduction_bottom_at": "zone-boundary point k = (0, 0, 1.5)", "distance_to_the_next_conduction_band_eV": 1.45, "hole_mass_mₑ": 1.3, "hole_masses_by_direction_mₑ": {"in the ab plane": 2.7, "along c": 0.64}, "hole_density_of_states_mass_mₑ": 1.6, "effective_density_of_valence_states_at_300_K_per_cm3": 4.8e+19, "valence_top_at": "Γ", "distance_to_the_next_valence_band_eV": 0.15}, "ground_state": {"method": "r²SCAN+rVV10", "program": "dft", "energy_above_hull_meV_per_atom": 30, "magnetic_order": "none"}, "run_times": {"this_property": ["r²SCAN+rVV10 single point with band energies, 6 runs (4 atoms, 108 k-points): from 14 s (bands at 3 k-points) to 42 s (bands at 320 k-points) on 4 vCPUs (Intel Xeon), summing to 2.8 min.", "BoltzTraP2, band interpolation and Boltzmann transport (4 atoms, 4 bands, 312 irreducible k-points): 28 s on 4 vCPUs (AMD EPYC).", "Together these used 13 vCPU-minutes."]}}